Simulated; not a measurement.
{"material": "P2₁3 CoSi(110) on P6₃/mmc Co(0001)", "family": "joints between two conductors", "design": {"substrate": "Co", "film": "CoSi", "fit": 1}, "method": "One abrupt interface between two stoichiometric slabs in vacuum, at 0 K, with the film strained to the substrate. Indices are on the axes of each space group's standard setting. Each crystal was relaxed beforehand in r²SCAN+rVV10 in VASP. The learned potential PET-MAD ranked its faces and endings, and with D3 chose the arrangement, and but for magnetic metals and some other magnets set the film's thinning and inner displacements and each slab's far face, which DFT holds as they are. r²SCAN+rVV10 in our DFT code (PAW, 480 eV, dipole correction) relaxed up to 6 Å on each side of the interface, and the same atoms of each slab alone, for up to three pairs of endings. The values are those of the pair with the highest work of separation less the cost of its two cuts, which is the potential's less what the bare slabs gain in DFT.", "check_against_measurements": {"summary": "The works were compared with published values for 30 pairs. The 6 pairs of solid elements, whose values rest on estimated surface energies, were 0.27 J/m² off (root mean square), but the 24 of a metal on a carbide, nitride or boride, mostly measured as liquid drops and then raised by 28% (the median by which the solid metals' calculated surface energies exceed their liquids' measured surface tensions), were 1.3 J/m² too high on average, and their differences hardly beat predicting none (1.15 against 1.26 J/m²). The work functions of 41 faces, nearly all of elements, were 0.31 eV off, and 0.11 eV too low on average. Works between other compounds, and the distance, are unchecked. About a fifth of the library was added after this comparison: most of its magnets, ordered alloys and semimetals, every crystal of over 24 atoms, and those with Pr, Nd or a noble gas.", "properties": {"work of separation": {"bar": "missed, with an error in a change of 1.18 J/m², against a bar of 0.45 and 1.44 for predicting no change", "least_change_taken_as_resolved": "1.45 J/m²"}, "contact potential": {"bar": "missed, with an error in a change of 0.41 eV, against a bar of 0.30 and 0.82 for predicting no change", "least_change_taken_as_resolved": "0.45 eV"}}}, "warnings": ["Nothing tests how far the two crystals would react in time, or whether this interface could be grown. Other faces, endings or oxygen contents can give very different values."], "caution": "Some of these results are doubtful; see the notes after them.", "substrate": {"formula": "Co", "space_group": "P6_3/mmc", "lattice_lengths_A": [2.466, 2.466, 4.003], "face": "(0001)", "cells_in_the_ending": 1, "outer_planes_before_relaxing": "Co, Co at 2.0 Å", "bare_work_function_eV": 5.08}, "film": {"formula": "CoSi", "space_group": "P2_13", "lattice_lengths_A": [4.376, 4.376, 4.376], "face": "(110)", "cells_in_the_ending": 1, "outer_planes_before_relaxing": "Si, CoSi at 0.6 Å, Co₂ at 1.4 Å, CoSi at 2.1 Å", "on_the_relaxed_bare_face": "each element's outermost atom lies at a depth of 0.0 Å for Si and 0.6 Å for Co", "note": "The lattice lengths are the unstrained crystal's, and the bare levels the strained film's.", "bare_work_function_eV": 5.06}, "fit": "2 cells of CoSi(110) on 10 of Co(0001), with [001] along [1-100], in 52.7 Å² and 124 atoms; the film is strained by −0.4% and −2.4% in the plane and +1.2% along its normal", "values": {"work_of_separation_J_per_m2": 3.77, "shortest_distance_across_A": 2.2, "contact_potential_eV": -0.02}, "standard_errors": {}, "definitions": {"work_of_separation_J_per_m2": "The energy to part the interface into two relaxed slabs, with the film still strained.", "shortest_distance_across_A": "The shortest distance between an atom of the substrate and one of the film.", "contact_potential_eV": "The film's work function less the substrate's, on the bare faces that join."}, "search": ["the learned potential PET-MAD, with D3's dispersion, relaxed 32 placings, and has a work of separation of 4.34 J/m² for this one", "Co ends, before relaxing and in one cell of its face, in Co, Co at 2.0 Å", "CoSi ends, before relaxing and in one cell of its face, in Si, CoSi at 0.6 Å, Co₂ at 1.4 Å, CoSi at 2.1 Å", "CoSi is chiral, and the search may have laid it in either hand", "the potential has no spin, and was given Ni in place of Co", "in the search, ferromagnetic Co kept its bulk's structure throughout"], "other_endings": [], "bonding": "shortest distance across 2.20 Å (Si–Co, the film's atom first); contacts within 1.17 times their covalent radii and 0.7 Å of both atoms' shortest: Si–Co 24.7 per nm² at 2.20–2.73 Å, Co–Co 19.0 per nm² at 2.52–2.91 Å", "structure": {"cell_A": [[0.0, 4.272, 0.0], [-12.331, 0.0, 0.0], [0.0, 0.0, 38.4]], "symbols": "Co Co Co Co Co Co Co Co Co Co Co Co Co Co Co Co Co Co Co Co Co Co Co Co Co Co Co Co Co Co Co Co Co Co Co Co Co Co Co Co Co Co Co Co Co Co Co Co Co Co Co Co Co Co Co Co Co Co Co Co Si Co Si Co Co Co Si Si Si Co Si Co Co Co Si Si Si Co Si Co Co Co Si Si Si Co Si Co Co Co Si Si Si Co Si Co Co Co Si Si Si Co Si Co Co Co Si Si Si Co Si Co Co Co Si Si Si Co Si Co Co Co Si Si", "substrate_atoms": 60, "positions_from_the_learned_potential_A": [[-9.86, 1.42, 7.46], [-8.63, 0.71, 9.46], [-9.86, 1.42, 11.46], [-8.63, 0.71, 13.46], [-9.86, 1.42, 15.46], [-8.63, 0.71, 17.46], [-11.1, 3.56, 7.46], [-9.86, 2.85, 9.46], [-11.1, 3.56, 11.46], [-9.86, 2.85, 13.46], [-11.1, 3.56, 15.46], [-9.86, 2.85, 17.46], [-7.4, 1.42, 7.46], [-6.17, 0.71, 9.46], [-7.4, 1.42, 11.46], [-6.17, 0.71, 13.46], [-7.4, 1.42, 15.46], [-6.17, 0.71, 17.46], [-8.63, 3.56, 7.46], [-7.4, 2.85, 9.46], [-8.63, 3.56, 11.46], [-7.4, 2.85, 13.46], [-8.63, 3.56, 15.46], [-7.4, 2.85, 17.46], [-4.93, 1.42, 7.46], [-3.7, 0.71, 9.46], [-4.93, 1.42, 11.46], [-3.7, 0.71, 13.46], [-4.93, 1.42, 15.46], [-3.7, 0.71, 17.46], [-6.17, 3.56, 7.46], [-4.93, 2.85, 9.46], [-6.17, 3.56, 11.46], [-4.93, 2.85, 13.46], [-6.17, 3.56, 15.46], [-4.93, 2.85, 17.46], [-2.47, 1.42, 7.46], [-1.23, 0.71, 9.46], [-2.47, 1.42, 11.46], [-1.23, 0.71, 13.46], [-2.47, 1.42, 15.46], [-1.23, 0.71, 17.46], [-3.7, 3.56, 7.46], [-2.47, 2.85, 9.46], [-3.7, 3.56, 11.46], [-2.47, 2.85, 13.46], [-3.7, 3.56, 15.46], [-2.47, 2.85, 17.46], [-12.33, 1.42, 7.46], [-11.1, 0.71, 9.46], [-12.33, 1.42, 11.46], [-11.1, 0.71, 13.46], [-12.33, 1.42, 15.46], [-11.1, 0.71, 17.46], [-1.23, 3.56, 7.46], [-0.0, 2.85, 9.46], [-1.23, 3.56, 11.46], [-0.0, 2.85, 13.46], [-1.23, 3.56, 15.46], [-0.0, 2.85, 17.46], [-11.34, 3.84, 30.94], [-5.72, 1.68, 30.36], [-7.59, 0.44, 30.4], [-8.07, 2.61, 29.71], [-9.7, 0.45, 29.54], [-5.93, 3.84, 28.79], [-10.22, 2.55, 29.02], [-6.59, 1.74, 28.27], [-8.16, 3.89, 27.91], [-8.8, 1.7, 27.3], [-10.63, 0.42, 27.33], [-11.22, 2.6, 26.65], [-6.6, 0.46, 26.4], [-9.03, 3.84, 25.75], [-7.17, 2.55, 25.76], [-9.68, 1.74, 25.18], [-11.22, 3.88, 24.79], [-5.71, 1.7, 24.22], [-7.57, 0.41, 24.21], [-8.15, 2.59, 23.57], [-9.69, 0.45, 23.31], [-5.95, 3.85, 22.7], [-10.27, 2.54, 22.62], [-6.59, 1.74, 22.08], [-8.12, 3.84, 21.67], [-8.78, 1.66, 21.16], [-10.68, 0.36, 21.02], [-11.24, 2.56, 20.42], [-6.59, 0.44, 20.24], [-8.98, 3.74, 19.59], [-7.02, 2.5, 19.51], [-9.72, 1.57, 19.13], [-5.17, 3.84, 30.94], [-11.88, 1.68, 30.36], [-1.42, 0.44, 30.4], [-1.9, 2.61, 29.71], [-3.53, 0.45, 29.54], [-12.1, 3.84, 28.79], [-4.05, 2.55, 29.02], [-0.42, 1.74, 28.27], [-1.99, 3.89, 27.91], [-2.63, 1.7, 27.3], [-4.46, 0.42, 27.33], [-5.05, 2.6, 26.65], [-0.43, 0.46, 26.4], [-2.86, 3.84, 25.75], [-1.01, 2.55, 25.76], [-3.52, 1.74, 25.18], [-5.05, 3.88, 24.79], [-11.87, 1.7, 24.19], [-1.39, 0.42, 24.2], [-1.96, 2.61, 23.55], [-3.51, 0.48, 23.32], [-12.11, 3.84, 22.65], [-4.09, 2.57, 22.68], [-0.41, 1.75, 22.01], [-1.93, 3.91, 21.67], [-2.6, 1.75, 21.16], [-4.49, 0.45, 21.08], [-5.05, 2.63, 20.56], [-0.46, 0.47, 20.13], [-2.87, 3.96, 19.61], [-1.04, 2.54, 19.37], [-3.59, 1.89, 19.15]], "relaxed_positions_A": [[-9.86, 1.42, 7.46], [-8.63, 0.71, 9.46], [-9.86, 1.42, 11.46], [-8.65, 0.74, 13.43], [-9.95, 1.43, 15.48], [-8.67, 0.68, 17.26], [-11.1, 3.56, 7.46], [-9.86, 2.85, 9.46], [-11.1, 3.56, 11.46], [-9.89, 2.87, 13.42], [-11.15, 3.59, 15.41], [-9.97, 2.97, 17.33], [-7.4, 1.42, 7.46], [-6.17, 0.71, 9.46], [-7.4, 1.42, 11.46], [-6.17, 0.7, 13.43], [-7.39, 1.43, 15.44], [-6.29, 0.71, 17.71], [-8.63, 3.56, 7.46], [-7.4, 2.85, 9.46], [-8.63, 3.56, 11.46], [-7.4, 2.86, 13.44], [-8.66, 3.54, 15.37], [-7.53, 2.86, 17.37], [-4.93, 1.42, 7.46], [-3.7, 0.71, 9.46], [-4.93, 1.42, 11.46], [-3.72, 0.71, 13.46], [-5.0, 1.46, 15.53], [-3.79, 0.55, 17.29], [-6.17, 3.56, 7.46], [-4.93, 2.85, 9.46], [-6.17, 3.56, 11.46], [-4.96, 2.84, 13.42], [-6.17, 3.6, 15.58], [-5.02, 2.81, 17.71], [-2.47, 1.42, 7.46], [-1.23, 0.71, 9.46], [-2.47, 1.42, 11.46], [-1.24, 0.71, 13.41], [-2.47, 1.38, 15.47], [-1.35, 0.68, 17.78], [-3.7, 3.56, 7.46], [-2.47, 2.85, 9.46], [-3.7, 3.56, 11.46], [-2.47, 2.85, 13.44], [-3.76, 3.5, 15.41], [-2.48, 2.82, 17.34], [-12.33, 1.42, 7.46], [-11.1, 0.71, 9.46], [-12.33, 1.42, 11.46], [-11.12, 0.73, 13.42], [-12.4, 1.41, 15.58], [-11.19, 0.83, 17.72], [-1.23, 3.56, 7.46], [0.0, 2.85, 9.46], [-1.23, 3.56, 11.46], [-0.02, 2.83, 13.47], [-1.27, 3.59, 15.48], [0.0, 2.94, 17.4], [-11.26, 3.82, 30.99], [-5.64, 1.67, 30.41], [-7.51, 0.43, 30.45], [-7.99, 2.6, 29.76], [-9.62, 0.43, 29.59], [-5.86, 3.82, 28.84], [-10.14, 2.53, 29.07], [-6.51, 1.73, 28.32], [-8.08, 3.87, 27.95], [-8.72, 1.69, 27.35], [-10.55, 0.41, 27.38], [-11.14, 2.59, 26.7], [-6.52, 0.45, 26.45], [-8.95, 3.83, 25.8], [-7.1, 2.54, 25.8], [-9.61, 1.73, 25.23], [-11.14, 3.86, 24.84], [-5.63, 1.69, 24.25], [-7.5, 0.4, 24.24], [-8.07, 2.57, 23.6], [-9.62, 0.45, 23.32], [-5.88, 3.83, 22.71], [-10.19, 2.54, 22.65], [-6.51, 1.74, 22.11], [-8.05, 3.86, 21.72], [-8.7, 1.67, 21.16], [-10.59, 0.37, 20.98], [-11.14, 2.56, 20.29], [-6.51, 0.47, 20.28], [-8.83, 3.81, 19.57], [-6.89, 2.54, 19.48], [-9.42, 1.68, 19.08], [-5.09, 3.82, 30.99], [-11.81, 1.67, 30.41], [-1.35, 0.43, 30.45], [-1.83, 2.6, 29.76], [-3.46, 0.43, 29.59], [-12.02, 3.82, 28.84], [-3.97, 2.53, 29.07], [-0.35, 1.73, 28.32], [-1.92, 3.87, 27.95], [-2.55, 1.69, 27.35], [-4.39, 0.41, 27.38], [-4.97, 2.59, 26.7], [-0.36, 0.45, 26.45], [-2.79, 3.83, 25.8], [-0.93, 2.54, 25.8], [-3.44, 1.73, 25.23], [-4.97, 3.86, 24.84], [-11.79, 1.69, 24.21], [-1.31, 0.4, 24.23], [-1.88, 2.58, 23.59], [-3.43, 0.45, 23.35], [-12.02, 3.83, 22.62], [-4.01, 2.55, 22.71], [-0.33, 1.74, 22.03], [-1.88, 3.87, 21.71], [-2.53, 1.7, 21.15], [-4.41, 0.42, 21.15], [-4.94, 2.61, 20.54], [-0.41, 0.45, 20.15], [-2.82, 3.87, 19.61], [-0.98, 2.52, 19.41], [-3.48, 1.73, 19.12]], "largest_force_eV_per_A": 0.088}, "notes_on_the_results": {"warnings": ["Relaxation hadn't settled in the joined cell (0.09 eV/Å)."]}, "run_times": ["structure search with the learned potential PET-MAD and D3 (124 atoms): 147 s on 16 vCPUs (AMD EPYC).", "r²SCAN+rVV10 relaxation of a slab in our DFT code, 3 runs (124 atoms): 4,788 to 13,118 s each on 16 vCPUs (AMD EPYC, Intel Xeon).", "r²SCAN+rVV10 single point of a slab in our DFT code (124 atoms): 7,378 s on 60 vCPUs (Intel Xeon).", "r²SCAN+rVV10 relaxation of a slab in our DFT code, 2 runs (60 to 64 atoms): 116 to 149 s each on 16 vCPUs (Intel Xeon).", "r²SCAN+rVV10 single point of a slab in our DFT code, 2 runs (60 to 64 atoms): 88 to 168 s each on 16 vCPUs (AMD EPYC, Intel Xeon)."]}